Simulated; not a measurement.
{"formula": "Rb2Zn2Te3", "space_group": "C2/m", "property": "electric field gradients and quadrupole couplings", "method": {"name": "r²SCAN+rVV10", "program": "dft", "known_error": "In our tests on 74 crystals, 83 quadrupole couplings of various elements lay typically 10% from the measured ones, and within 25% four times in five, though small ones can be far off."}, "notes": ["The gradients are for atoms at rest. Vzz is the tensor's principal value of largest size. A coupling is the size of eQVzz/h, for the isotope's tabulated quadrupole moment Q (Stone, IAEA, INDC(NDS)-0833, 2021). A site's number counts its element's sites in the structure's order.", "Spin–orbit coupling is left out, which can move the gradients at and beside Te. In our tests it moved some heavy elements' by next to nothing, and Bi's in Bi₂Se₃ by over half.", "The remaining notes are on the crystal's structure and ground state.", "Without spin–orbit coupling, a narrow gap in r²SCAN+rVV10 of a compound of Sb, Te, Hg or Tl can be too wide as well as too narrow."], "caution": "Some of these results are doubtful; see the notes after them.", "structure": {"cell": {"a": 18.778, "b": 4.465, "c": 13.885, "beta": 121.97}, "sites": [["Rb", "4i", 0.1003, 0, 0.4754], ["Rb", "4i", 0.2364, 0, 0.8523], ["Zn", "4i", 0.0804, 0, 0.1418], ["Zn", "4i", 0.4616, 0, 0.1815], ["Te", "4i", 0.0927, 0, 0.9591], ["Te", "4i", 0.3676, 0, 0.7316], ["Te", "4i", 0.4208, 0, 0.3271]], "relaxed_in": "r²SCAN+rVV10", "starting_structure": "a calculated one from the Alexandria database"}, "values": {"sites": {"Rb1": {"Vzz_1e21_V_per_m2": -0.39, "asymmetry": 0.23, "isotope": "87Rb", "quadrupole_coupling_size_MHz": 1.25, "highest_NQR_line_MHz": 0.632}, "Rb2": {"Vzz_1e21_V_per_m2": 3.94, "asymmetry": 0.93, "isotope": "87Rb", "quadrupole_coupling_size_MHz": 12.7, "highest_NQR_line_MHz": 7.22}, "Zn1": {"Vzz_1e21_V_per_m2": 2.61, "asymmetry": 0.17, "Vzz_axis": "towards a neighbouring Te", "isotope": "67Zn", "quadrupole_coupling_size_MHz": 7.71, "highest_NQR_line_MHz": 2.3}, "Zn2": {"Vzz_1e21_V_per_m2": -4.87, "asymmetry": 0.31, "Vzz_axis": "towards a neighbouring Te", "isotope": "67Zn", "quadrupole_coupling_size_MHz": 14.4, "highest_NQR_line_MHz": 4.23}, "Te1": {"Vzz_1e21_V_per_m2": 9.48, "asymmetry": 0.87}, "Te2": {"Vzz_1e21_V_per_m2": 17.5, "asymmetry": 0.82}, "Te3": {"Vzz_1e21_V_per_m2": 37.4, "asymmetry": 0.26}}}, "ground_state": {"method": "r²SCAN+rVV10", "program": "dft", "energy_above_hull_meV_per_atom": 69, "magnetic_order": "none"}, "notes_on_the_results": {"notes": ["Where the asymmetry is near 1, Vzz's sign and axis say little.", "The remaining notes are on the crystal's structure and ground state.", "The crystal's relaxation moved far from the starting structure."]}, "run_times": {"this_property": ["r²SCAN+rVV10 single point with electric field gradients (14 atoms, 96 k-points): 32 s on 16 vCPUs (Intel Xeon)."]}}